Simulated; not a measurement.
{"material": "amorphous SiO₂/largely crystalline HfO₂ with an oxide layer of 75% Li and 25% Mo", "family": "dipole layers between amorphous silica and largely crystalline hafnia", "design": {"dopant": "Mo", "codopant": "Li", "share": 75}, "added_cations_1e14_per_cm2": {"Li": 5.44, "Mo": 1.81}, "method": "Learned potentials made this structure. NEP89 quenched the two films, and PET-MAD relaxed them, and then, with every mass set to 25 u, melted the middle of the stack at 5000 K, held it at 3200 K for 4.5 ps, cooled it to 1400 K in 9 ps and then to 100 K, and relaxed it. r²SCAN at 500 eV (PAW, Γ point, dipole correction) then relaxed it for up to 12 steps, towards 0.12 eV/Å. Atoms tagged 0 stayed where the potentials put them, and those tagged 2 moved as one body. The undoped stacks' and crystalline oxides' values were calculated beforehand in the DFT code, with the same PAW files. A threshold shift is the vacuum step of a blank, which is the same stack with a layer of HfO₂, less this stack's.", "check_against_measurements": "This method missed its check: for six elements, differences between mean shifts were 0.32 V off, where 0.25 was allowed and predicting no change gives 0.44. That supports a large change's direction, and not its size. The other quantities are unchecked. No measured shift was compared for Li. No measured shift was compared for Mo.", "limits": "There is no silicon channel, gate metal or fixed charge, and the layer was put at the interface by hand. The potentials have no explicit long-range electrostatics. PET-MAD's energies favour large dipoles more than r²SCAN's do, so it probably exaggerates differences between layers. The slab's free faces can set its gap. The melt's height is fixed by an assumed volume for each oxide, which the added thickness mostly repeats.", "note": "This is one small glass. Its step scatters from glass to glass by 0.6 to 1.2 V, depending on the layer, so only the mean of many is a prediction. A state's shares are as the DFT code divides it among the atoms, and another division would give other shares.", "zero_of_the_shifts": "The blank only adds HfO₂ to HfO₂, which should shift nothing, yet its vacuum step lies 0.26 ± 0.05 V from that of the stack with no layer, for an unknown cause. So the zero of these shifts is unsure by about that much, and those from the blank were mostly more negative than the measured ones.", "threshold_shift_of_all_cells_V": {"mean": -0.818, "standard_error": 0.082, "cells": 128, "mean_from_the_stack_with_no_layer": -0.553}, "r2SCAN": {"vacuum_step_hafnia_less_silica_eV": -1.527, "slab_gap_eV": 3.706, "highest_filled_state_shares": {"Si": 0.01, "O": 0.93, "Hf": 0.02, "Li": 0.04, "Mo": 0.0}, "lowest_empty_state_shares": {"Si": 0.01, "O": 0.4, "Hf": 0.0, "Li": 0.02, "Mo": 0.56}, "threshold_shift_V": -0.268, "largest_force_left_eV_per_angstrom": 0.05, "dopants": {"Li": {"effective_coordination_number": 3.26, "oxygen_bond_angstrom": 1.961, "share_of_its_oxygens_on_Si": 0.4, "share_of_its_oxygens_on_Hf": 0.4}, "Mo": {"effective_coordination_number": 3.88, "oxygen_bond_angstrom": 1.773, "share_of_its_oxygens_on_Si": 0.12, "share_of_its_oxygens_on_Hf": 0.25}}, "Si_O_Si_bridges": 45, "oxygens_on_one_Si": 6, "O_O_bonds": 0}, "structure_from_the_learned_potentials": {"cell_angstrom": [10.5, 10.5, 28.0], "elements": "Si O O Si O O Si O O O O O O O O O O O Si Si O Si O O O O Si Si O O Si O O Si Si O Si O Si Si O O O O Si Si O O O O O O O Si Si O O O Si Si Si O O Si O O O Si O O O Si O O O O Hf O O O O Hf O O O O Hf O O O O O O Hf O Hf O O Hf O O O O Hf Hf Hf Hf Hf O Hf Hf Hf Hf O Hf Hf Hf O Hf O O O O Hf O Hf O O O O O O O O O O Hf O O Hf O Hf O O Li Mo Li Li Li O O Li O Li O O O O Mo O O", "tags": "00100110100011011001000010011011101100100111100001101101110010010111010111121121111211222212122221221222112121112122112211122111221212221122211211111111111111111", "positions_angstrom": [[9.808, 4.388, 5.966], [6.827, 3.411, 7.76], [9.931, 7.038, 12.02], [0.954, 9.727, 6.414], [6.502, 7.398, 5.418], [4.772, 6.694, 9.922], [2.963, 4.467, 9.056], [2.878, 5.903, 8.322], [8.614, 7.542, 9.743], [0.759, 0.532, 5.428], [5.803, 4.938, 5.97], [9.678, 7.114, 7.422], [6.317, 4.503, 10.161], [4.336, 1.079, 11.527], [9.866, 4.404, 7.581], [3.121, 8.415, 9.119], [9.624, 1.494, 11.951], [4.779, 7.23, 7.255], [6.358, 0.833, 6.402], [8.668, 0.439, 11.149], [8.28, 4.0, 5.572], [10.03, 7.358, 5.858], [0.396, 3.266, 5.474], [7.738, 0.859, 7.3], [0.039, 5.749, 9.741], [0.888, 8.255, 5.732], [6.811, 3.658, 6.164], [10.044, 7.127, 10.443], [2.463, 9.835, 11.215], [4.859, 0.7, 7.118], [0.085, 4.296, 9.044], [2.749, 7.191, 11.522], [6.024, 2.981, 12.225], [3.263, 0.778, 7.552], [5.839, 3.438, 9.035], [4.565, 2.844, 17.036], [3.914, 7.117, 8.598], [10.159, 9.804, 7.436], [5.84, 1.65, 11.31], [6.037, 6.415, 6.613], [4.265, 3.652, 8.579], [0.644, 3.371, 12.904], [5.949, 1.987, 9.725], [3.1, 4.744, 10.661], [3.919, 6.06, 11.168], [0.844, 1.93, 6.278], [7.196, 6.24, 7.772], [6.655, 10.052, 5.421], [10.175, 5.834, 5.292], [1.721, 1.819, 11.141], [1.583, 3.755, 8.725], [2.39, 1.992, 6.842], [0.71, 8.22, 10.101], [2.931, 0.823, 10.752], [7.415, 8.677, 5.815], [9.078, 9.496, 11.766], [10.145, 3.308, 10.274], [3.172, 0.903, 9.156], [9.21, 0.554, 7.947], [8.287, 7.394, 8.19], [0.323, 2.541, 11.561], [6.299, 2.237, 5.557], [8.869, 8.301, 5.171], [2.249, 8.422, 10.493], [10.222, 1.77, 7.478], [7.506, 5.258, 12.519], [7.103, 0.653, 11.556], [6.306, 4.542, 11.814], [7.6, 8.695, 7.457], [8.986, 0.471, 9.555], [2.43, 9.941, 7.082], [0.762, 4.093, 14.411], [4.534, 5.384, 17.12], [8.047, 0.158, 17.209], [6.258, 5.313, 19.163], [6.236, 8.894, 22.818], [6.202, 4.039, 17.536], [2.691, 0.083, 19.09], [2.738, 8.897, 22.82], [2.817, 2.6, 18.81], [2.936, 7.849, 18.42], [9.753, 9.366, 17.607], [9.738, 0.111, 19.187], [4.482, 6.492, 20.816], [7.886, 2.929, 17.103], [0.53, 8.373, 14.026], [4.48, 2.494, 22.392], [9.734, 6.456, 22.777], [0.984, 9.216, 21.007], [2.734, 3.642, 22.829], [5.008, 8.213, 13.087], [6.232, 1.201, 22.763], [0.97, 2.971, 17.307], [2.734, 10.331, 21.286], [0.976, 1.246, 20.807], [6.236, 10.332, 21.29], [4.48, 1.241, 20.806], [2.196, 3.867, 15.19], [9.735, 10.336, 21.293], [9.736, 8.899, 22.825], [9.776, 7.883, 19.012], [4.485, 9.214, 21.001], [7.984, 1.245, 20.811], [4.486, 7.748, 22.396], [1.006, 1.557, 18.719], [7.972, 1.553, 18.704], [0.982, 2.494, 22.397], [2.733, 3.997, 17.143], [6.229, 3.643, 22.82], [0.993, 6.7, 18.623], [8.034, 6.704, 18.667], [9.711, 4.016, 17.295], [7.987, 7.748, 22.397], [6.099, 7.812, 18.635], [6.232, 5.082, 21.296], [2.733, 5.083, 21.302], [4.45, 6.553, 18.728], [9.676, 2.635, 18.883], [0.985, 7.75, 22.402], [9.732, 1.203, 22.767], [7.852, 5.47, 17.056], [4.524, 10.34, 17.242], [5.912, 8.388, 15.738], [9.734, 5.086, 21.303], [7.988, 6.494, 20.815], [2.553, 9.468, 17.262], [0.905, 0.193, 17.17], [6.278, 0.098, 19.157], [7.985, 3.968, 21.01], [7.988, 9.217, 21.004], [2.697, 5.355, 19.1], [2.734, 6.455, 22.773], [6.192, 2.617, 18.982], [2.73, 1.201, 22.758], [0.983, 3.969, 21.015], [6.237, 6.452, 22.767], [6.421, 9.418, 17.465], [8.144, 8.152, 17.151], [4.48, 3.965, 21.005], [7.982, 2.496, 22.397], [9.732, 3.645, 22.829], [4.471, 1.437, 18.633], [0.922, 5.473, 17.074], [0.98, 6.497, 20.819], [0.85, 6.847, 15.529], [9.425, 8.778, 13.486], [1.113, 6.826, 12.898], [9.191, 5.725, 13.156], [6.611, 6.937, 12.869], [0.49, 5.648, 14.151], [9.699, 5.357, 19.05], [9.235, 1.747, 14.697], [5.177, 0.245, 14.251], [7.537, 7.048, 15.738], [3.085, 8.98, 15.326], [4.998, 5.536, 12.244], [9.966, 3.494, 15.267], [9.128, 10.226, 14.429], [4.743, 9.131, 14.531], [0.857, 8.164, 17.056], [8.233, 7.589, 14.071]]}, "structure_after_r2SCAN": {"cell_angstrom": [10.5, 10.5, 28.0], "elements": "Si O O Si O O Si O O O O O O O O O O O Si Si O Si O O O O Si Si O O Si O O Si Si O Si O Si Si O O O O Si Si O O O O O O O Si Si O O O Si Si Si O O Si O O O Si O O O Si O O O O Hf O O O O Hf O O O O Hf O O O O O O Hf O Hf O O Hf O O O O Hf Hf Hf Hf Hf O Hf Hf Hf Hf O Hf Hf Hf O Hf O O O O Hf O Hf O O O O O O O O O O Hf O O Hf O Hf O O Li Mo Li Li Li O O Li O Li O O O O Mo O O", "tags": "00100110100011011001000010011011101100100111100001101101110010010111010111121121111211222212122221221222112121112122112211122111221212221122211211111111111111111", "positions_angstrom": [[9.808, 4.388, 5.966], [6.827, 3.411, 7.76], [9.913, 6.996, 11.996], [0.954, 9.727, 6.414], [6.502, 7.398, 5.418], [4.768, 6.681, 9.921], [2.96, 4.464, 9.051], [2.878, 5.903, 8.322], [8.606, 7.508, 9.743], [0.759, 0.532, 5.428], [5.803, 4.938, 5.97], [9.678, 7.114, 7.422], [6.312, 4.472, 10.165], [4.283, 1.075, 11.531], [9.866, 4.404, 7.581], [3.117, 8.408, 9.116], [9.542, 1.457, 11.932], [4.779, 7.23, 7.255], [6.358, 0.833, 6.402], [8.61, 0.376, 11.126], [8.28, 4.0, 5.572], [10.03, 7.358, 5.858], [0.396, 3.266, 5.474], [7.738, 0.859, 7.3], [0.037, 5.704, 9.758], [0.888, 8.255, 5.732], [6.811, 3.658, 6.164], [10.042, 7.095, 10.422], [2.464, 9.788, 11.219], [4.859, 0.7, 7.118], [0.076, 4.267, 9.032], [2.729, 7.151, 11.506], [5.999, 2.931, 12.22], [3.263, 0.778, 7.552], [5.834, 3.419, 9.031], [4.479, 2.504, 16.835], [3.914, 7.117, 8.598], [10.159, 9.804, 7.436], [5.797, 1.609, 11.295], [6.037, 6.415, 6.613], [4.265, 3.652, 8.579], [0.644, 3.294, 12.764], [5.919, 1.965, 9.716], [3.107, 4.725, 10.654], [3.922, 6.04, 11.167], [0.844, 1.93, 6.278], [7.196, 6.24, 7.772], [6.655, 10.052, 5.421], [10.175, 5.834, 5.292], [1.627, 1.709, 11.03], [1.582, 3.742, 8.733], [2.39, 1.992, 6.842], [0.704, 8.187, 10.081], [2.902, 0.774, 10.732], [7.415, 8.677, 5.815], [9.05, 9.432, 11.702], [10.078, 3.236, 10.195], [3.193, 0.87, 9.152], [9.21, 0.554, 7.947], [8.287, 7.394, 8.19], [0.258, 2.457, 11.464], [6.299, 2.237, 5.557], [8.869, 8.301, 5.171], [2.242, 8.386, 10.485], [10.222, 1.77, 7.478], [7.492, 5.185, 12.526], [7.044, 0.585, 11.524], [6.285, 4.488, 11.813], [7.6, 8.695, 7.457], [8.964, 0.45, 9.546], [2.43, 9.941, 7.082], [0.732, 3.948, 14.282], [4.471, 5.053, 16.912], [7.962, -0.18, 17.01], [6.184, 4.963, 18.944], [6.156, 8.546, 22.597], [6.134, 3.695, 17.312], [2.611, -0.265, 18.867], [2.658, 8.548, 22.599], [2.746, 2.254, 18.623], [2.892, 7.51, 18.161], [9.674, 9.043, 17.392], [9.664, -0.225, 18.971], [4.403, 6.143, 20.594], [7.826, 2.599, 16.897], [0.443, 8.246, 14.024], [4.401, 2.145, 22.171], [9.654, 6.107, 22.556], [0.905, 8.868, 20.786], [2.655, 3.294, 22.608], [5.01, 8.202, 12.851], [6.152, 0.852, 22.542], [0.91, 2.663, 17.113], [2.655, 9.983, 21.065], [0.897, 0.897, 20.586], [6.157, 9.983, 21.069], [4.401, 0.892, 20.585], [2.156, 3.662, 15.033], [9.656, 9.987, 21.072], [9.656, 8.55, 22.603], [9.696, 7.553, 18.794], [4.406, 8.866, 20.78], [7.905, 0.896, 20.589], [4.406, 7.399, 22.175], [0.929, 1.224, 18.501], [7.899, 1.219, 18.486], [0.902, 2.145, 22.176], [2.689, 3.677, 16.983], [6.15, 3.294, 22.598], [0.927, 6.391, 18.42], [7.958, 6.368, 18.45], [9.644, 3.698, 17.116], [7.908, 7.399, 22.176], [6.027, 7.473, 18.426], [6.153, 4.734, 21.075], [2.654, 4.734, 21.081], [4.389, 6.22, 18.511], [9.605, 2.295, 18.681], [0.906, 7.401, 22.181], [9.653, 0.854, 22.546], [7.769, 5.146, 16.844], [4.458, 10.007, 17.039], [5.796, 8.061, 15.537], [9.655, 4.737, 21.082], [7.908, 6.145, 20.594], [2.476, 9.155, 17.035], [0.829, -0.12, 16.946], [6.2, -0.241, 18.946], [7.906, 3.619, 20.788], [7.909, 8.868, 20.783], [2.626, 5.014, 18.876], [2.655, 6.106, 22.552], [6.118, 2.28, 18.761], [2.651, 0.852, 22.536], [0.904, 3.62, 20.794], [6.158, 6.103, 22.546], [6.35, 9.076, 17.26], [8.066, 7.819, 16.942], [4.4, 3.616, 20.783], [7.903, 2.148, 22.176], [9.652, 3.296, 22.608], [4.402, 1.096, 18.419], [0.809, 5.183, 16.886], [0.901, 6.148, 20.598], [0.768, 6.622, 15.424], [9.371, 8.679, 13.419], [1.098, 6.752, 12.865], [9.195, 5.624, 13.075], [6.62, 6.91, 12.761], [0.459, 5.503, 14.036], [9.613, 5.02, 18.85], [9.21, 1.627, 14.341], [5.228, 0.092, 14.242], [7.433, 6.711, 15.542], [3.019, 8.8, 15.071], [4.99, 5.494, 12.244], [9.926, 3.306, 15.076], [9.065, 10.145, 14.323], [4.714, 8.979, 14.371], [0.8, 7.861, 16.88], [8.147, 7.514, 13.962]]}, "run_times": ["melt and quench of 2 cells with the learned potential PET-MAD, 64 runs (161 atoms): 2,026 to 5,312 s each on 4 vCPUs (AMD EPYC, Intel Xeon).", "r²SCAN relaxation, 128 runs (161 atoms): 101 to 1,311 s each on 16 vCPUs (AMD EPYC, Intel Xeon).", "HSE06 single point, 4 runs (161 atoms): 416 to 1,036 s each on 16 vCPUs (AMD EPYC, Intel Xeon)."]}